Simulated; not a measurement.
{"formula": "MgAl2Te4", "space_group": "P-42m", "property": "spin–orbit splittings at the band edges", "method": {"name": "r²SCAN with spin–orbit coupling", "program": "dft", "known_error": "In our tests on 11 semiconductors with no atom heavier than tellurium, r²SCAN's split-off energies were typically 5% under the measured ones (in Carrier and Wei, arXiv:cond-mat/0403409), while its gaps are usually too narrow, and its spin splittings have had only one test against measurement (Sakano et al., arXiv:1205.3005)."}, "notes": ["The bands, and so the gap, were made self-consistent with spin–orbit coupling, with no atom moved.", "Coordinates of k are in the reciprocal axes of the conventional cell.", "The remaining notes are on the crystal's structure and ground state.", "The gap in r²SCAN+rVV10 is typically 20 to 30% too narrow, by our tests.", "With spin–orbit coupling a gap in r²SCAN+rVV10 is usually too narrow, so it needn't be nearer the real one than the gap without."], "caution": "The crystal's structure or ground state is in some doubt; see the notes after the results.", "values": {"r²SCAN_gap_without_the_coupling_eV": 2.04, "r²SCAN_gap_with_the_coupling_eV": 1.86, "valence_top_at": "Γ", "conduction_bottom_at": "near k = (0.49, 0.49, 0.5)", "valence_spin_splitting_meV": 0, "valence_spin_splitting_coefficient_α_eV_Å": 0.09, "conduction_spin_splitting_meV": 11, "conduction_spin_splitting_coefficient_α_eV_Å": 0.43}, "structure": {"cell": {"a": 5.962, "c": 6.309}, "sites": [["Mg", "1a", 0, 0, 0], ["Al", "2f", 0.5, 0, 0.5], ["Te", "4n", 0.2708, 0.2708, 0.2485]], "relaxed_in": "r²SCAN+rVV10", "starting_structure": "a calculated one from the Alexandria database"}, "ground_state": {"method": "r²SCAN+rVV10", "program": "dft", "energy_above_hull_meV_per_atom": 17, "magnetic_order": "none"}, "notes_on_the_results": {"notes": ["Without the coupling, neither edge is a threefold level that lies clear of the other bands, so no split-off energy is given.", "Spins at the valence edge: the band's two branches lie within 1 meV of each other. Near Γ they part by 2αk, with a linear coefficient α of 0.09 eV Å across [0 0 1] and next to nothing along it. The two branches carry next to no spin.", "Spins at the conduction edge: the band's two branches lie 11 meV apart. The edge lies 0.013 Å⁻¹ from A, where time reversal makes them meet, and 2.9 meV lower than the band there. Near A they part by 2αk, with a linear coefficient α of 0.43 eV Å across [0 0 1] and next to nothing along it. The two branches carry next to no spin.", "The remaining notes are on the crystal's structure and ground state.", "The crystal lies 17 meV per atom above another structure of this formula, one built by analogy with a form of ZnAl₂Te₄, in space group I-4."]}, "run_times": {"this_property": ["r²SCAN single point, 2 runs (7 atoms): 7 s (48 k-points) and 8 s (192 k-points) on 4 vCPUs (AMD EPYC).", "r²SCAN single point with band energies, 3 runs (7 atoms, 48 k-points): from 7 s (bands at 14 k-points) to 13 s (bands at 55 k-points) on 4 vCPUs (AMD EPYC), summing to 27 s.", "r²SCAN+SOC single point with band energies (7 atoms, 48 k-points, with a search for the band edges over many further k-points): 20 s on 16 vCPUs (AMD EPYC).", "Together these used 8.1 vCPU-minutes."]}}